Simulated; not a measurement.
{"formula": "Sr4Ir6O19", "space_group": "I23", "property": "orbital make-up of the electronic states", "method": {"name": "r²SCAN, with Löwdin's projections of the states", "program": "our DFT code", "known_error": "In our tests on 61 crystals, our DFT code and VASP agreed within 0.05 eV on a centre and 1 point on a share nine times in ten, but another choice of orbitals often changes a share by 10 to 60% of itself, and typically moves a centre by 0.1 eV, or by 0.3 for an early metal's d and 0.7 for a metal's p."}, "notes": ["Our DFT code projects the states on free atoms' orbitals, made orthogonal by Löwdin's method, and our own script averages over energy, so counts and shares are approximate.", "A shell's centre is the mean energy of the middle 80% of its filled states, over all its element's atoms, and its marks are the means around their 10% and 90% points. Its count includes its share of the bonds, so a formally empty shell has one too.", "What a shell has below the lowest energy that is counted, as in the 2s bands of N, O and F, is left out, so its count can be short.", "Energies are from the Fermi level, and states are counted down to −12 eV. A shell may have gaps between its marks, so its centre is a mean and needn't be a level. Weight in a distant band can pull a mark far out, and the centre too.", "Densities of states are of both spins, and are converged to about 5%, except beside narrow peaks and in dips. Those at the Fermi level are averaged over about 0.1 eV, so beside a steep edge they take in its tail.", "The rest of the states lies in shells that aren't named, such as most elements' outer s, or in no orbital, as between the atoms. Most metals' empty p shells aren't projected on, so their neighbours' counts and shares take in part of that weight.", "The empty d shell of Sr is projected on for the shares, and not for the counts.", "The d shell of Sr is wide enough to take in part of the neighbours' states, so its weight at the Fermi level can be too high.", "These states are calculated without spin–orbit coupling, which would split Ir 5d.", "The remaining notes are on the crystal's structure and ground state.", "Without a U, r²SCAN can turn an insulating oxide or halide with moments into a metal.", "The magnetic orders were compared without spin–orbit coupling, which is strong on Ir, and can change which is lowest.", "r²SCAN can give a metal moments that are too large, or that the real one lacks, and can choose the wrong order."], "caution": "The crystal's structure or ground state is in some doubt; see the notes after the results.", "values": {"filled_shells": {"Ir 5d": {"electrons_per_atom": 6.4, "centre_eV": -4.49, "lower_mark_eV": -7.9, "upper_mark_eV": -0.7}, "O 2p": {"electrons_per_atom": 4.9, "centre_eV": -4.12, "lower_mark_eV": -7.5, "upper_mark_eV": -1.2}}, "states_at_the_fermi_level_per_eV_per_atom": 0.2, "mean_states_per_eV_per_atom_in_ranges_from_the_fermi_level": {"−1.5 to 0 eV": 0.6, "−0.3 to 0 eV": 0.15, "0 to 0.3 eV": 0.6, "0 to 1.5 eV": 0.28}, "shares_at_the_fermi_level_percent": {"Ir 5d": 54, "O 2p": 42, "Sr 4d": 2, "the rest": 3}, "states_at_the_fermi_level_per_eV_per_atom_of_its_element": {"Sr 4d": 0.022, "Ir 5d": 0.51, "O 2p": 0.13}}, "structure": {"cell": {"a": 9.273}, "sites": [["Sr", "8c", 0.1488, 0.1488, 0.1488], ["Ir", "12e", 0.1613, 0.5, 0], ["O", "2a", 0, 0, 0], ["O", "12d", 0.3595, 0, 0], ["O", "24f", -0.0039, 0.2918, 0.3397]], "relaxed_in": "r²SCAN", "starting_structure": "a calculated one from the Alexandria database"}, "ground_state": {"method": "r²SCAN", "program": "our DFT code", "energy_above_hull_meV_per_atom": 0, "magnetic_order": "antiferromagnetic"}, "notes_on_the_results": {"notes": ["Within 1.5 eV of the Fermi level the density of states, per eV and atom and averaged over about 0.1 eV, is highest (1.07) at −0.90 eV. It stays above half of that from −1.08 to −0.48 eV. Within 1.5 eV of the Fermi level it is lowest (0.000) at the upper end of that range.", "The remaining notes are on the crystal's structure and ground state.", "By the formula's charges, its Ir has four 5d electrons, and in an octahedron spin–orbit coupling usually leaves such an ion with no moment (J = 0). So the real crystal may well have no moments on Ir, and no order of them. In our tests K₂OsBr₆ and Ba₂YIrO₆ kept their moments even with the coupling, though both are really non-magnetic (Warzanowski et al., doi:10.1103/PhysRevB.108.125120, 2023; and Hammerath et al., arXiv:1707.06027, 2017)."]}, "run_times": {"this_property": ["Our DFT code, r²SCAN single point with density of states, 2 runs (58 atoms, 4×4×4 k-mesh, 7×7×7 k-mesh for the density of states, spin-polarised): 3.8 to 4.8 min each on 16 vCPUs (AMD EPYC).", "Of these, the runs added for the analysis of the shells (methods run: r²SCAN) used 60 vCPU-minutes.", "Of these, the runs added for the analysis of the Fermi level (methods run: r²SCAN) used 77 vCPU-minutes.", "A calculation may also rest on runs that weren't added for it."]}}